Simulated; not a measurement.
{"formula": "ZnSe2O5", "space_group": "Pbcn", "property": "dielectric response", "method": {"name": "r²SCAN perturbation theory, at 0 K", "program": "dft", "known_error": "In our tests against measurements, in r²SCAN, electronic permittivities of main-group and closed-shell compounds were typically 4% too high (65 crystals), and static ones under 20 were 4% off (85, mostly measured at room temperature)."}, "notes": ["The indices and the reflectance, at normal incidence, hold well below the gap and above the vibrations, and the polarisability is by Clausius and Mossotti's relation. A single permittivity is a mean over directions, and the single index and the reflectance follow from the mean electronic permittivity. The principal indices are listed lowest first, and the birefringence is their spread.", "Tensors have x along a and y in the plane of a and b, and a Born tensor is that of the atom at its site's listed position, with a row for each direction of the field. An element's sites are numbered in the structure's order.", "The listed frequencies are harmonic, at Γ and transverse, with each degenerate set given once. Stability away from Γ wasn't calculated.", "The remaining notes are on the crystal's structure and ground state.", "The gap in r²SCAN is typically 20 to 30% too narrow, by our tests."], "values": {"static_permittivity": 11.3, "electronic_permittivity": 3.88, "ionic_permittivity": 7.44, "refractive_index": 1.97, "principal_refractive_indices": [1.954, 1.962, 1.992], "birefringence": 0.038, "reflectance_below_the_gap": 0.107, "electronic_polarisability_Å3_per_formula_unit": 12.6, "static_permittivity_tensor": [[15.0, 0, 0], [0, 9.46, 0], [0, 0, 9.49]], "electronic_permittivity_tensor": [[3.97, 0, 0], [0, 3.85, 0], [0, 0, 3.82]], "born_charges_e": [{"site": "Zn", "mean": 2.7, "tensor": [[2.7, 0, 0.11], [0, 2.95, 0], [0.34, 0, 2.43]]}, {"site": "Se", "mean": 3.16, "tensor": [[3.3, -0.51, -1.29], [0.02, 3.16, 0.12], [-1.12, 0, 3.01]]}, {"site": "O1", "mean": -2.03, "tensor": [[-2.02, 0, 2.4], [0, -1.36, 0], [0.99, 0, -2.72]]}, {"site": "O2", "mean": -1.8, "tensor": [[-2.39, -0.87, 0], [-1.2, -1.78, 0.31], [-0.69, -0.17, -1.24]]}, {"site": "O3", "mean": -1.69, "tensor": [[-1.25, 0.19, -0.21], [0.41, -2.18, 1.02], [-0.26, 0.63, -1.63]]}], "infrared_active_frequencies_cm-1": [58, 70, 91, 92, 131, 132, 144, 153, 165, 166, 177, 180, 200, 210, 212, 222, 272, 281, 341, 363, 390, 418, 425, 430, 440, 495, 505, 552, 703, 708, 715, 807, 831, 852], "permittivity_that_each_adds": [0.04, 0.39, 0.0, 1.43, 0.52, 0.03, 0.0, 0.38, 0.0, 0.25, 0.47, 0.02, 0.19, 0.0, 0.33, 0.56, 0.05, 0.1, 0.01, 0.6, 0.21, 0.48, 0.08, 0.04, 0.0, 0.4, 0.11, 0.15, 0.3, 0.01, 0.13, 0.06, 0.01, 0.07], "other_optical_frequencies_cm-1": [51, 66, 91, 98, 109, 110, 114, 116, 119, 122, 127, 137, 142, 148, 156, 160, 161, 163, 170, 180, 183, 189, 192, 195, 211, 217, 235, 236, 246, 273, 289, 303, 313, 318, 358, 372, 374, 380, 409, 435, 438, 445, 447, 448, 500, 501, 516, 519, 541, 731, 753, 762, 774, 806, 809, 832, 843, 843, 895], "highest_polar_longitudinal_frequency_cm-1": 895}, "structure": {"cell": {"a": 6.801, "b": 10.436, "c": 6.055}, "sites": [["Zn", "4c", 0, 0.0597, 0.25], ["Se", "8d", 0.1319, 0.3453, 0.0296], ["O", "4c", 0, 0.4309, 0.25], ["O", "8d", 0.1579, 0.0668, 0.5448], ["O", "8d", 0.1951, 0.2097, 0.1569]], "relaxed_in": "r²SCAN", "starting_structure": "a calculated one from the Materials Project"}, "ground_state": {"method": "r²SCAN", "program": "dft", "energy_above_hull_meV_per_atom": 0, "magnetic_order": "none"}, "notes_on_the_results": {"notes": ["Of the 7.44 that the ions add to the mean permittivity, 1.43 comes from the vibration at 92 cm⁻¹ (kinetic energy 44% Se, 31% Zn and 25% O) and 0.60 from that at 363 cm⁻¹ (83% O and 16% Se). The lowest vibration that adds 0.1 or more is at 70 cm⁻¹ (55% Se, 25% Zn and 20% O), and adds 0.39. The polar vibrations' mean frequency, weighted by what each adds and taken over inverse squares, is 143 cm⁻¹.", "The lowest optical vibration's kinetic energy is 60% Se, 28% O and 12% Zn, and the highest one's 84% O and 16% Se.", "The structure's symmetry forbids piezoelectricity."]}, "run_times": {"this_property": ["r²SCAN DFPT Γ-point phonons, permittivity and Born charges with their ground state (32 atoms, 24 k-points, further k-points of its own for the field's response): 1.7 min on 16 vCPUs (AMD EPYC)."]}}